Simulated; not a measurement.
{"material": "amorphous SiO₂/largely crystalline HfO₂ with an oxide layer of 50% Mg and 50% Zr", "family": "dipole layers between amorphous silica and largely crystalline hafnia", "design": {"dopant": "Zr", "codopant": "Mg", "share": 50}, "added_cations_1e14_per_cm2": {"Mg": 3.63, "Zr": 3.63}, "method": "Learned potentials made this structure. NEP89 quenched the two films, and PET-MAD relaxed them, and then, with every mass set to 25 u, melted the middle of the stack at 5000 K, held it at 3200 K for 4.5 ps, cooled it to 1400 K in 9 ps and then to 100 K, and relaxed it. r²SCAN at 500 eV (PAW, Γ point, dipole correction) then relaxed it for up to 12 steps, towards 0.12 eV/Å. Atoms tagged 0 stayed where the potentials put them, and those tagged 2 moved as one body. The undoped stacks' and crystalline oxides' values were calculated beforehand in the DFT code, with the same PAW files. A threshold shift is the vacuum step of a blank, which is the same stack with a layer of HfO₂, less this stack's.", "check_against_measurements": "This method missed its check: for six elements, differences between mean shifts were 0.32 V off, where 0.25 was allowed and predicting no change gives 0.44. That supports a large change's direction, and not its size. The other quantities are unchecked. No measured shift was compared for Zr.", "limits": "There is no silicon channel, gate metal or fixed charge, and the layer was put at the interface by hand. The potentials have no explicit long-range electrostatics. PET-MAD's energies favour large dipoles more than r²SCAN's do, so it probably exaggerates differences between layers. The slab's free faces can set its gap. The melt's height is fixed by an assumed volume for each oxide, which the added thickness mostly repeats.", "note": "This is one small glass. Its step scatters from glass to glass by 0.6 to 1.2 V, depending on the layer, so only the mean of many is a prediction. A state's shares are as the DFT code divides it among the atoms, and another division would give other shares.", "zero_of_the_shifts": "The blank only adds HfO₂ to HfO₂, which should shift nothing, yet its vacuum step lies 0.26 ± 0.05 V from that of the stack with no layer, for an unknown cause. So the zero of these shifts is unsure by about that much, and those from the blank were mostly more negative than the measured ones. This layer's mean shift is negative from the blank and positive from the stack with no layer, so the calculation doesn't show which way it moves a threshold.", "threshold_shift_of_all_cells_V": {"mean": -0.186, "standard_error": 0.068, "cells": 127, "mean_from_the_stack_with_no_layer": 0.075}, "r2SCAN": {"vacuum_step_hafnia_less_silica_eV": -0.975, "slab_gap_eV": 4.075, "highest_filled_state_shares": {"Si": 0.0, "O": 0.95, "Hf": 0.05, "Zr": 0.0, "Mg": 0.0}, "lowest_empty_state_shares": {"Si": 0.01, "O": 0.32, "Hf": 0.11, "Zr": 0.55, "Mg": 0.01}, "threshold_shift_V": -0.417, "largest_force_left_eV_per_angstrom": 0.242, "dopants": {"Mg": {"effective_coordination_number": 4.05, "oxygen_bond_angstrom": 2.019, "share_of_its_oxygens_on_Si": 0.31, "share_of_its_oxygens_on_Hf": 0.69}, "Zr": {"effective_coordination_number": 5.42, "oxygen_bond_angstrom": 2.087, "share_of_its_oxygens_on_Si": 0.32, "share_of_its_oxygens_on_Hf": 0.63}}, "Si_O_Si_bridges": 43, "oxygens_on_one_Si": 10, "O_O_bonds": 0}, "structure_from_the_learned_potentials": {"cell_angstrom": [10.5, 10.5, 29.0], "elements": "Si O O O O O O O O O Si Si O Si O O O O O Si O O Si Si Si O O Si O O O O O Si Si Si Si O O O Si O Si O O Si O Si O O O O O O O Si Si O O Si O Si Si O O Si O O O O O Si Hf Hf O Hf Hf O O O Hf O Hf O O O O O O O O O O O Hf Hf O O O O O O O O O O O Hf O O O Hf O Hf Hf O Hf O O Hf O Hf Hf O O Hf O O Hf O O Hf Hf O Hf O O O Hf O Hf O O Hf Zr O O Zr O Mg Mg O O Mg Zr Mg O Zr O O O O O O", "tags": "01001000000011111010000110011010001111010101011010101011001001100001111011121212221222222221112211222112122112121211121212221112211121211112122111111111111111111111", "positions_angstrom": [[1.001, 0.464, 6.48], [0.615, 9.129, 10.227], [0.733, 9.462, 5.854], [10.414, 1.648, 6.139], [5.108, 7.894, 12.277], [9.079, 9.995, 8.818], [3.467, 5.588, 7.693], [7.79, 6.24, 5.492], [2.524, 7.428, 5.867], [0.857, 7.606, 7.805], [3.625, 1.691, 6.944], [9.263, 5.832, 6.075], [1.592, 5.059, 13.038], [4.62, 0.97, 12.043], [0.127, 3.198, 11.957], [7.436, 3.788, 12.361], [7.266, 6.498, 11.813], [1.061, 4.887, 8.042], [10.148, 9.46, 14.807], [0.24, 6.236, 8.435], [2.949, 3.075, 7.431], [9.174, 3.035, 8.172], [0.988, 7.881, 6.203], [8.065, 5.129, 11.612], [3.94, 3.44, 10.874], [4.939, 6.402, 5.544], [7.831, 2.153, 6.114], [10.395, 1.621, 11.994], [0.069, 6.586, 10.033], [4.55, 7.909, 7.625], [4.945, 2.479, 9.956], [6.599, 3.22, 8.172], [0.977, 0.293, 8.086], [2.572, 4.368, 8.305], [0.105, 4.446, 13.025], [0.068, 10.371, 9.381], [0.506, 7.778, 11.113], [7.262, 8.951, 10.671], [10.41, 6.859, 5.483], [6.157, 1.44, 12.368], [3.802, 6.824, 6.66], [7.809, 2.221, 10.321], [9.294, 2.764, 6.548], [8.079, 4.745, 10.01], [5.089, 1.95, 6.276], [6.307, 7.686, 11.235], [2.771, 3.965, 9.861], [7.906, 3.385, 9.149], [3.571, 2.275, 12.038], [3.947, 0.714, 8.178], [3.906, 0.124, 13.196], [9.305, 6.053, 7.699], [10.492, 1.068, 10.487], [6.349, 5.993, 7.654], [2.003, 7.436, 11.6], [7.494, 2.236, 11.906], [7.565, 9.588, 9.148], [6.233, 4.165, 5.718], [10.026, 8.095, 12.421], [6.339, 5.727, 6.048], [6.504, 0.295, 8.922], [5.047, 0.905, 9.356], [9.439, 8.217, 13.967], [2.498, 0.951, 6.033], [7.126, 8.416, 8.129], [6.422, 2.822, 6.585], [9.533, 4.225, 5.823], [9.488, 5.394, 12.324], [5.592, 7.102, 9.896], [4.368, 4.736, 11.704], [4.579, 0.096, 10.686], [5.906, 7.376, 8.36], [1.999, 4.954, 18.855], [8.984, 4.651, 19.06], [9.165, 3.024, 17.788], [8.922, 7.006, 23.089], [5.397, 8.624, 19.337], [1.918, 8.261, 21.504], [3.359, 8.479, 17.546], [1.922, 0.286, 21.699], [3.671, 9.673, 21.988], [5.421, 8.261, 21.506], [3.523, 3.162, 16.856], [0.174, 5.857, 23.512], [3.671, 3.05, 23.459], [8.921, 5.534, 21.702], [0.171, 8.296, 23.461], [5.42, 3.01, 21.503], [7.167, 3.049, 23.458], [7.171, 8.299, 23.464], [3.672, 0.61, 23.513], [9.354, 10.406, 18.077], [5.46, 3.778, 17.466], [9.285, 6.677, 19.075], [3.672, 4.422, 21.988], [0.171, 9.671, 21.99], [3.644, 4.112, 19.774], [2.171, 10.361, 15.522], [0.172, 3.048, 23.457], [7.17, 0.609, 23.517], [1.922, 3.011, 21.503], [2.142, 6.792, 19.248], [10.11, 3.974, 14.503], [3.672, 5.859, 23.515], [8.789, 1.411, 12.611], [8.92, 8.261, 21.506], [5.423, 0.285, 21.698], [6.728, 8.928, 15.896], [4.02, 1.735, 18.41], [5.42, 5.536, 21.699], [5.605, 6.744, 18.994], [7.171, 9.672, 21.992], [2.041, 3.003, 15.307], [1.923, 7.006, 23.086], [5.498, 2.93, 19.383], [0.284, 4.383, 19.882], [8.138, 1.297, 17.514], [8.92, 0.285, 21.703], [7.205, 9.304, 19.89], [5.422, 1.757, 23.086], [8.116, 8.175, 17.254], [8.921, 1.757, 23.088], [5.421, 7.007, 23.088], [7.17, 5.86, 23.512], [3.683, 9.579, 19.894], [0.449, 10.135, 16.647], [6.84, 1.603, 18.927], [0.172, 0.609, 23.513], [1.922, 1.758, 23.086], [0.215, 9.381, 19.948], [7.476, 0.409, 15.83], [1.968, 8.687, 19.172], [7.17, 4.422, 21.988], [1.746, 2.986, 17.898], [0.172, 4.422, 21.987], [1.858, 0.132, 18.097], [7.075, 4.348, 19.722], [7.869, 8.704, 14.145], [8.987, 8.643, 19.254], [1.924, 5.536, 21.696], [9.612, 6.778, 16.84], [3.667, 8.3, 23.458], [8.92, 3.011, 21.504], [6.178, 5.668, 17.502], [3.922, 10.391, 16.98], [4.865, 9.422, 15.386], [3.35, 7.095, 14.294], [2.532, 1.311, 14.252], [5.768, 9.743, 17.697], [3.661, 7.011, 16.23], [4.232, 8.77, 13.716], [10.038, 1.392, 15.965], [0.283, 5.165, 17.326], [2.212, 1.709, 19.413], [0.227, 3.341, 16.286], [8.908, 0.496, 14.463], [3.217, 5.198, 17.06], [3.156, 6.191, 12.583], [8.103, 5.369, 17.224], [9.7, 6.898, 14.868], [0.846, 0.986, 13.115], [5.738, 6.972, 16.129], [0.404, 8.27, 17.482], [4.116, 1.616, 15.69]]}, "structure_after_r2SCAN": {"cell_angstrom": [10.5, 10.5, 29.0], "elements": "Si O O O O O O O O O Si Si O Si O O O O O Si O O Si Si Si O O Si O O O O O Si Si Si Si O O O Si O Si O O Si O Si O O O O O O O Si Si O O Si O Si Si O O Si O O O O O Si Hf Hf O Hf Hf O O O Hf O Hf O O O O O O O O O O O Hf Hf O O O O O O O O O O O Hf O O O Hf O Hf Hf O Hf O O Hf O Hf Hf O O Hf O O Hf O O Hf Hf O Hf O O O Hf O Hf O O Hf Zr O O Zr O Mg Mg O O Mg Zr Mg O Zr O O O O O O", "tags": "01001000000011111010000110011010001111010101011010101011001001100001111011121212221222222221112211222112122112121211121212221112211121211112122111111111111111111111", "positions_angstrom": [[1.001, 0.464, 6.48], [0.732, 9.125, 10.126], [0.733, 9.462, 5.854], [10.414, 1.648, 6.139], [5.2, 7.862, 12.27], [9.079, 9.995, 8.818], [3.467, 5.588, 7.693], [7.79, 6.24, 5.492], [2.524, 7.428, 5.867], [0.857, 7.606, 7.805], [3.625, 1.691, 6.944], [9.263, 5.832, 6.075], [1.755, 5.155, 12.781], [4.694, 0.957, 11.998], [0.337, 3.216, 11.784], [7.486, 3.776, 12.37], [7.361, 6.486, 11.787], [1.061, 4.887, 8.042], [10.613, 9.227, 14.7], [0.24, 6.236, 8.435], [2.949, 3.075, 7.431], [9.174, 3.035, 8.172], [0.988, 7.881, 6.203], [8.136, 5.102, 11.617], [4.005, 3.418, 10.834], [4.939, 6.402, 5.544], [7.831, 2.153, 6.114], [10.493, 1.665, 11.871], [0.197, 6.547, 10.026], [4.55, 7.909, 7.625], [4.977, 2.461, 9.901], [6.599, 3.22, 8.172], [0.977, 0.293, 8.086], [2.572, 4.368, 8.305], [0.325, 4.442, 12.882], [0.08, 10.347, 9.348], [0.804, 7.757, 10.972], [7.307, 8.95, 10.668], [10.41, 6.859, 5.483], [6.229, 1.416, 12.344], [3.802, 6.824, 6.66], [7.819, 2.22, 10.308], [9.294, 2.764, 6.548], [8.124, 4.736, 10.01], [5.089, 1.95, 6.276], [6.393, 7.667, 11.224], [2.819, 3.981, 9.859], [7.906, 3.385, 9.149], [3.642, 2.255, 11.988], [3.947, 0.714, 8.178], [3.967, 0.064, 13.093], [9.305, 6.053, 7.699], [10.522, 1.072, 10.396], [6.349, 5.993, 7.654], [2.345, 7.478, 11.335], [7.566, 2.226, 11.903], [7.565, 9.588, 9.148], [6.233, 4.165, 5.718], [10.411, 7.995, 12.306], [6.339, 5.727, 6.048], [6.504, 0.295, 8.922], [5.056, 0.896, 9.335], [9.921, 8.0, 13.845], [2.498, 0.951, 6.033], [7.126, 8.416, 8.129], [6.422, 2.822, 6.585], [9.533, 4.225, 5.823], [9.565, 5.314, 12.331], [5.638, 7.091, 9.901], [4.548, 4.687, 11.631], [4.618, 0.072, 10.653], [5.906, 7.376, 8.36], [2.701, 4.664, 18.683], [9.67, 4.377, 18.808], [9.815, 2.706, 17.493], [9.668, 6.677, 22.832], [6.155, 8.339, 19.095], [2.664, 7.932, 21.248], [3.985, 8.22, 17.29], [2.668, -0.043, 21.443], [4.417, 9.344, 21.732], [6.167, 7.932, 21.25], [4.186, 2.927, 16.612], [0.92, 5.528, 23.256], [4.417, 2.721, 23.203], [9.667, 5.205, 21.446], [0.917, 7.967, 23.205], [6.166, 2.681, 21.247], [7.913, 2.72, 23.202], [7.917, 7.97, 23.208], [4.418, 0.28, 23.256], [10.029, 10.168, 17.84], [6.152, 3.5, 17.188], [9.895, 6.378, 18.851], [4.418, 4.092, 21.732], [0.917, 9.342, 21.734], [4.382, 3.849, 19.544], [2.759, 9.897, 15.278], [0.918, 2.719, 23.201], [7.916, 0.28, 23.261], [2.668, 2.682, 21.247], [2.756, 6.514, 18.961], [10.533, 3.806, 14.364], [4.418, 5.53, 23.259], [8.926, 1.474, 12.544], [9.666, 7.932, 21.25], [6.169, -0.044, 21.442], [7.307, 8.709, 15.663], [4.703, 1.49, 18.158], [6.166, 5.206, 21.443], [6.322, 6.462, 18.706], [7.917, 9.342, 21.736], [2.653, 3.009, 15.054], [2.669, 6.677, 22.83], [6.181, 2.685, 19.133], [0.969, 4.067, 19.633], [8.734, 1.019, 17.378], [9.666, -0.044, 21.447], [7.945, 9.026, 19.632], [6.168, 1.427, 22.83], [8.727, 7.903, 17.02], [9.667, 1.428, 22.832], [6.167, 6.677, 22.832], [7.916, 5.531, 23.256], [4.433, 9.26, 19.643], [1.108, 9.792, 16.474], [7.466, 1.271, 18.791], [0.918, 0.28, 23.257], [2.668, 1.429, 22.83], [0.934, 9.111, 19.703], [8.234, 0.236, 15.617], [2.69, 8.407, 18.963], [7.916, 4.093, 21.732], [2.434, 2.752, 17.669], [0.918, 4.093, 21.731], [2.536, -0.15, 17.884], [7.794, 4.027, 19.487], [8.343, 8.339, 13.979], [9.72, 8.35, 19.007], [2.67, 5.207, 21.44], [10.206, 6.512, 16.607], [4.413, 7.971, 23.202], [9.666, 2.681, 21.248], [6.812, 5.423, 17.169], [4.537, 10.14, 16.758], [5.508, 9.317, 15.125], [3.583, 6.987, 14.218], [2.619, 1.121, 14.235], [6.41, 9.511, 17.464], [4.209, 6.726, 16.037], [4.322, 8.766, 13.739], [11.169, 1.155, 15.634], [0.92, 4.94, 17.154], [2.891, 1.427, 19.142], [0.872, 3.203, 16.073], [9.712, 0.463, 14.275], [3.909, 4.949, 16.885], [3.416, 6.226, 12.431], [8.74, 5.078, 16.957], [10.32, 6.663, 14.655], [0.873, 0.925, 13.005], [6.297, 6.752, 15.851], [0.988, 7.964, 17.33], [4.432, 1.319, 15.467]]}, "run_times": ["melt and quench of 2 cells with the learned potential PET-MAD, 64 runs (164 atoms): 2,145 to 4,724 s each on 4 vCPUs (AMD EPYC, Intel Xeon).", "r²SCAN relaxation, 127 runs (164 atoms): 98 to 1,416 s each on 16 vCPUs (AMD EPYC, Intel Xeon).", "HSE06 single point, 4 runs (164 atoms): 370 to 740 s each on 16 vCPUs (AMD EPYC, Intel Xeon)."]}